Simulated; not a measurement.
{"formula": "Li4TiF7", "space_group": "Imm2", "property": "band gap", "method": {"name": "HSE06, without phonons or spin–orbit coupling", "program": "dft", "known_error": "In our tests on 44 magnetic insulators of 3d metals, HSE06 missed the measured gap, mostly an edge of absorption, by 0.7 eV on average, and was usually too wide."}, "notes": ["Excitations within a partly filled d shell can absorb light far below this gap.", "Coordinates of k are in the reciprocal axes of the conventional cell.", "The remaining notes are on the crystal's structure and ground state.", "r²SCAN+U can choose the wrong magnetic order, or give one to a crystal that really has none.", "A U can give moments to a compound with one d electron that really has none, as it does the metal SrVO₃, and VO₂, whose ions really pair.", "With a U, an order of the d orbitals can distort a crystal far more than it really does."], "caution": "The crystal's structure or ground state is in some doubt; see the notes after the results.", "structure": {"cell": {"a": 5.836, "b": 5.923, "c": 8.374}, "sites": [["Li", "4c", 0.2524, 0, 0], ["Li", "4d", 0, 0.2493, 0.2532], ["Ti", "2a", 0, 0, 0.6275], ["F", "2a", 0, 0, 0.3859], ["F", "2a", 0, 0, 0.8686], ["F", "2b", 0, 0.5, 0.3736], ["F", "8e", 0.2354, 0.2419, 0.627]], "relaxed_in": "r²SCAN+U (U = 1.4 eV on Ti)", "starting_structure": "a calculated one, made by putting other elements into a structure from the Materials Project or the Crystallography Open Database and relaxing it with the learned potential PET-OMat"}, "values": {"band_gap_eV": 3.34, "gap_type": "direct", "valence_top_at": "zone-boundary point k = (0, 0, 1)", "conduction_bottom_at": "zone-boundary point k = (0, 0, 1)", "least_direct_gap_eV": 3.34, "sizes_of_the_largest_moments_within_atomic_spheres_μB": {"Ti": 0.74}}, "ground_state": {"method": "r²SCAN+U", "program": "dft", "energy_above_hull_meV_per_atom": 27, "band_gap_eV": 2.01, "magnetic_order": "ferromagnetic", "kind_of_order_is_decided_in_this_method": false}, "notes_on_the_results": {"notes": ["Both edges belong to the majority spin.", "The remaining notes are on the crystal's structure and ground state.", "The crystal's relaxation began in space group F-43m with 12 atoms in the primitive cell, and didn't keep that symmetry.", "The magnetic order is undecided, since the lowest states are too close to rank with confidence.", "The gap depends on the order: in r²SCAN+U and on the same k-points, another state, with opposed spins and no net moment, has a gap that is 0.06 eV wider."]}, "run_times": {"this_property": ["HSE06 single point with band energies (12 atoms, 48 k-points, bands at 3 k-points, spin-polarised): 26 s on 16 vCPUs (Intel Xeon)."]}}